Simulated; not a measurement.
{"formula": "YbMn2Si2", "space_group": "I4/mmm", "property": "electric field gradients and quadrupole couplings", "method": {"name": "r²SCAN", "program": "dft", "known_error": "In our tests on 74 crystals, none a known magnet or with a U, 83 quadrupole couplings lay typically 10% from the measured ones, but small ones can be far off, and in four salts with nearly degenerate d orbitals Fe's Mössbauer splittings were mostly 1.6 to 3 times too large."}, "notes": ["The gradients are for atoms at rest. Vzz is the tensor's principal value of largest size. A coupling is the size of eQVzz/h, for the isotope's tabulated quadrupole moment Q (Stone, IAEA, INDC(NDS)-0833, 2021).", "Spin–orbit coupling is left out, which can move the gradients at and beside Yb. In our tests it moved some heavy elements' by next to nothing, and Bi's in Bi₂Se₃ by over half.", "The gradients are those of the magnetic state, whose order, uneven filling of the orbitals or slight distortion can give a site a gradient or an asymmetry that the structure's symmetry forbids. Where it makes a site's atoms differ, the largest is given. An NQR line leaves out the hyperfine field of that order, which would split it.", "The remaining notes are on the crystal's structure and ground state.", "r²SCAN binds trivalent Yb too weakly, by about 0.6 eV for each Yb atom beyond its usual error, and divalent YbCl₂ by 0.4, in our tests against measurement. It also puts Yb's filled 4f levels too high, which narrows the gap of a compound of divalent Yb or closes it.", "r²SCAN can give a metal moments that are too large, or that the real one lacks, and can choose the wrong order.", "r²SCAN's large moments on Mn made several metals' volumes over 5% too large in our tests."], "caution": "Some of these results are doubtful; see the notes after them.", "values": {"sites": {"Yb": {"Vzz_1e21_V_per_m2": null}, "Mn": {"Vzz_1e21_V_per_m2": 0.98, "asymmetry": 0.0, "Vzz_axis": "along c", "isotope": "55Mn", "quadrupole_coupling_size_MHz": 7.85, "highest_NQR_line_MHz": 2.35}, "Si": {"Vzz_1e21_V_per_m2": 2.13, "asymmetry": 0.0}}}, "structure": {"cell": {"a": 4.003, "c": 10.434}, "sites": [["Yb", "2a", 0, 0, 0], ["Mn", "4d", 0, 0.5, 0.25], ["Si", "4e", 0, 0, 0.3857]], "relaxed_in": "r²SCAN", "starting_structure": "a calculated one from the Materials Project"}, "ground_state": {"method": "r²SCAN", "program": "dft", "energy_above_hull_meV_per_atom": 0, "magnetic_order": "antiferromagnetic"}, "notes_on_the_results": {"notes": ["In 10²¹ V/m², Vzz comes out as −3.67 (asymmetry 0.00) at Yb. That isn't given as a value, since the f shell may be partly filled, and this calculation can't be relied on for which of its orbitals are filled.", "By Löwdin's projections, Mn's d orbitals hold 5.66 electrons, and dxy + dx²−y² − (dxz + dyz)/2 − dz² is 0.00, with z along the axis of Vzz. These counts move charge from anions to cations, so they compare only between sites with like neighbours, and to about 0.03 electron. A positive imbalance makes Vzz more positive, but uneven p orbitals, which aren't counted, often outweigh it.", "At Si, a coarser mesh of k-points may change the gradient by up to a quarter, or by 0.04 × 10²¹ V/m² where it is small.", "The remaining notes are on the crystal's structure and ground state.", "Spin–orbit coupling takes the ground state's density of states at the Fermi level from 0.56 to 0.90 per eV per atom. So large a change may come from a sharp peak, and is then unreliable."]}, "run_times": {"this_property": ["r²SCAN single point with electric field gradients (5 atoms, 4,800 k-points, spin-polarised): 63 s on 16 vCPUs (AMD EPYC).", "r²SCAN single point with electric field gradients (5 atoms, 2,304 k-points, spin-polarised): 1.9 min on 4 vCPUs (AMD EPYC).", "r²SCAN single point (5 atoms, 1,125 k-points, spin-polarised): 66 s on 4 vCPUs (AMD EPYC).", "Together these used 29 vCPU-minutes."]}}